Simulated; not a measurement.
{"formula": "Mg2MnWO6", "space_group": "P2_1/c", "property": "relaxed structure and formation energy", "method": {"name": "r²SCAN+U (U = 1.7 eV on Mn and 3 eV on W)", "program": "dft", "known_error": "On oxides and halides with a U in our tests, it missed measured formation enthalpies by 0.03 eV per atom and volumes by 1% on average. Its competing phases and elements may have used any of our builds. Put on one zero, their energies agreed within 0.13 meV per atom in nine of ten, but about one magnetic run in fifty ended in another state."}, "notes": ["A learned potential took the relaxation's first steps, and DFT finished it. No distortion of lower symmetry was looked for, except any that an order of spins or orbitals brings, so the crystal may be unstable against one.", "The values with spin–orbit coupling rest on a further run, with no atom moved and the spins started along c. All the others leave it out.", "The hull is built from a list of measured and predicted phases of these elements, in the same method. Most of those were relaxed by a learned potential and then loosely by DFT, which in a few left the potential's cell as it was.", "The energies of the metals with a U, and of O₂, F₂ and Cl₂, each have a shift that is fitted to measured formation enthalpies.", "A label such as O1 counts that element's sites, in the structure's order.", "The formation energy is relative to hcp Mg, Mn's fitted energy, W's fitted energy and O₂'s fitted energy.", "The relaxed crystal is itself among the listed phases, one from the Materials Project.", "Its gap is called direct or indirect in the zone of the magnetic cell, which is twice as large as the crystal's primitive cell and folds its bands.", "The formation energy isn't corrected for spin–orbit coupling.", "In our tests on oxides of divalent Mn or Ni, the gap in r²SCAN with a U was mostly too narrow, by up to 1.8 eV.", "r²SCAN+U can choose the wrong magnetic order, or give one to a crystal that really has none."], "values": {"formation_energy_eV_per_atom": -2.501, "energy_above_hull_meV_per_atom": 70, "band_gap_eV": 1.99, "gap_is_direct": false, "least_direct_gap_eV": 2.16, "density_g_per_cm3": 5.95, "volume_Å3_per_atom": 10.7, "magnetic_order": "antiferromagnetic", "kind_of_order_is_decided_in_this_method": true, "net_moment_μB_per_formula_unit": 0.0, "band_gap_with_spin_orbit_eV": 1.9, "dimensions_of_bonding": 3, "is_polar": false, "nearest_neighbours_Å": {"W–O": 1.9, "Mn–O": 2.03, "Mg–O": 2.04}, "neighbours": {"Mg": "6 O (4 at 2.04 to 2.06 and 2 at 2.40 to 2.44 Å) [1 more O at 2.88 Å]", "Mn": "6 O (2 at 2.03, 2 at 2.22 and 2 at 2.32 Å) [MnO₆ octahedron, uneven bonds, angles 78 to 102°]", "W": "6 O (2 at 1.90, 2 at 1.93 and 2 at 1.94 Å) [WO₆ octahedron]", "O1": "1 W at 1.90 Å, 1 Mn at 2.03 Å and 2 Mg at 2.04 and 2.40 Å", "O2": "1 W at 1.93 Å, 2 Mg at 2.06 and 2.44 Å and 1 Mn at 2.22 Å", "O3": "1 W at 1.94 Å, 2 Mg at 2.05 and 2.06 Å and 1 Mn at 2.32 Å"}, "shortest_distances_of_other_pairs_Å": {"Mg–Mn": 3.01, "Mg–W": 3.13, "Mg–Mg": 3.53, "Mn–W": 3.71}, "lowest_mixture_of_other_formulas": [{"formula": "MnWO4", "space_group": "P2/c", "share_of_atoms": 0.6, "formation_energy_eV_per_atom": -2.255, "structure_is_from": "the Materials Project"}, {"formula": "MgO", "space_group": "Fm-3m", "share_of_atoms": 0.4, "formation_energy_eV_per_atom": -3.047, "structure_is_from": "the Materials Project"}], "energy_above_that_mixture_meV_per_atom": 70}, "structure": {"cell": {"a": 5.166, "b": 5.327, "c": 9.33, "beta": 123.5}, "sites": [["Mg", "4e", 0.2251, 0.0409, 0.7254], ["Mn", "2a", 0, 0, 0], ["W", "2d", 0.5, 0, 0.5], ["O", "4e", 0.139, 0.1691, 0.4562], ["O", "4e", 0.2449, 0.7049, 0.4011], ["O", "4e", 0.4073, 0.1011, 0.2762]], "relaxed_in": "r²SCAN+U (U = 1.7 eV on Mn and 3 eV on W)", "before_relaxation": {"source": "a calculated one from the Materials Project", "space_group": "P2_1/c", "cell": {"a": 5.269, "b": 5.391, "c": 9.47, "beta": 123.81}, "sites": [["Mg", "4e", 0.2321, 0.0377, 0.7276], ["Mn", "2a", 0, 0, 0], ["W", "2d", 0.5, 0, 0.5], ["O", "4e", 0.1358, 0.166, 0.4545], ["O", "4e", 0.2522, 0.7, 0.4042], ["O", "4e", 0.403, 0.1002, 0.2739]]}}, "notes_on_the_results": {"notes": ["Through its 6 O, Mg shares a face with 1 Mn, edges with 1 Mg and 2 W, and corners with 4 Mg (Mg–O–Mg 112 to 130°), 3 Mn and 2 W. Through its 6 O, Mn shares faces with 2 Mg, and corners with 6 Mg and 6 W. Through its 6 O, W shares edges with 4 Mg, and corners with 4 Mg and 6 Mn.", "Another structure of this formula, one from the Materials Project in space group R3, lies 53 meV per atom below the crystal. That structure has a formation energy of −2.555 eV per atom and 10.9 Å³ per atom, and is listed with 10 atoms in its primitive cell. On its own mesh of k-points, that structure's gap is 2.4 eV in r²SCAN+U (a full calculation may find another magnetic order, and a gap that differs by about 1 eV).", "Occupations of the d shells' natural orbitals, out of 1 for each spin, with U = 1.7 eV on Mn and 3 eV on W: Mn, majority 1.00 × 2, 0.99, 0.98, 0.96 and minority 0.11, 0.08, 0.04, 0.03, 0.02; W, 0.40 × 2, 0.35, 0.34, 0.32 in both spins."]}, "run_times": {"relaxation_and_ground_state": ["The learned potential PET-OMat, first guess at the structure, which DFT may not use (20 atoms): 12 s on 4 vCPUs (AMD EPYC).", "r²SCAN+U single point, 3 runs (20 atoms, spin-polarised): from 15 s (36 k-points) to 17 s (48 k-points, light settings) on 4 vCPUs (AMD EPYC), summing to 48 s.", "r²SCAN+U single point, 10 runs (spin-polarised): from 8 s (20 atoms, 48 k-points, light settings) to 33 s (40 atoms, 96 k-points) on 16 vCPUs (AMD EPYC), summing to 2.7 min.", "r²SCAN+U relaxation (20 atoms, 36 k-points, spin-polarised, 6 steps): 14 s on 16 vCPUs (AMD EPYC).", "r²SCAN+U single point with band energies, 4 runs (40 atoms, spin-polarised): from 23 s (18 k-points, bands at 14 k-points) to 70 s (96 k-points, bands at 72 k-points) on 16 vCPUs (AMD EPYC), summing to 3.1 min.", "r²SCAN+U+SOC single point with band energies (40 atoms, 18 k-points, bands at 14 k-points): 50 s on 16 vCPUs (AMD EPYC).", "Together these used 1.9 vCPU-hours."]}}